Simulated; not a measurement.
{"formula": "K3SbO4", "space_group": "P2/c", "property": "Mössbauer parameters", "of": {"nucleus": "121Sb"}, "method": {"name": "r²SCAN", "program": "dft", "known_error": "In our tests its isomer shifts missed 16 measured ones by 0.5 mm/s on average, and its quadrupole couplings missed 83 measured ones of various elements, three of them Sb's, by 10% in the median."}, "notes": ["The parameters are for atoms at rest. Velocities are for the γ ray of 37.13 keV. The coupling is eQVzz, for the ground level's tabulated quadrupole moment Q of −543 mb (Stone, IAEA, INDC(NDS)-0833, 2021).", "The isomer shift is against InSb, from the density at the nucleus by a straight line that is fitted to the measured shifts of 16 sites. In our tests that line put InSb itself at +0.47 mm/s, and not at zero. How well it ranks similar crystals hasn't been tested.", "Spin–orbit coupling is left out, which can move the gradients at and beside Sb. In our tests it moved some heavy elements' by next to nothing, and Bi's in Bi₂Se₃ by over half.", "The remaining notes are on the crystal's structure and ground state.", "A real form can lie above another if it is made at high pressure or temperature. DFT can also misrank two forms, as r²SCAN puts rutile above anatase, and hcp Co above bcc.", "The gap in r²SCAN is typically 20 to 30% too narrow, by our tests."], "caution": "The crystal's structure or ground state is in some doubt; see the notes after the results.", "values": {"sites": {"Sb": {"isomer_shift_mm_per_s": 7.08, "quadrupole_coupling_mm_per_s": -4.61, "Vzz_1e21_V_per_m2": 10.5, "asymmetry": 0.32, "Vzz_axis": "towards a neighbouring O"}}}, "structure": {"cell": {"a": 6.543, "b": 7.357, "c": 5.671, "beta": 108.36}, "sites": [["K", "2e", 0, 0.1058, 0.25], ["K", "2e", 0, 0.6173, 0.25], ["K", "2f", 0.5, 0.3904, 0.25], ["Sb", "2f", 0.5, 0.8863, 0.25], ["O", "4g", 0.2914, 0.2958, 0.5705], ["O", "4g", 0.3322, 0.0877, 0.0071]], "relaxed_in": "r²SCAN", "starting_structure": "a calculated one from the Materials Project"}, "ground_state": {"method": "r²SCAN", "program": "dft", "energy_above_hull_meV_per_atom": 37, "magnetic_order": "none"}, "notes_on_the_results": {"notes": ["By Löwdin's projections, Sb's valence shell holds 1.05 s and 1.85 p electrons, of which the p orbital along the axis of Vzz holds 0.61 electrons, and the two across it 0.62 each on average. These counts move charge from anions to cations, so they compare only between sites with like neighbours, and to about 0.03 electron. In our tests an imbalance of under 0.2 electron followed the gradient poorly. In a few test crystals an s electron was worth about −19 mm/s of shift, and a p electron +1.", "The remaining notes are on the crystal's structure and ground state.", "The crystal lies 37 meV per atom above another structure of this formula, one built by analogy with a form of K₃BiO₄, in space group P-1."]}, "run_times": {"this_property": ["r²SCAN single point with electric field gradients (16 atoms, 144 k-points): 7 s on 16 vCPUs (AMD EPYC).", "r²SCAN single point (16 atoms, 144 k-points): 9 s on 16 vCPUs (AMD EPYC).", "Together these used 4.3 vCPU-minutes."]}}